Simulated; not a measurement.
{"formula": "MnCr4Te8", "space_group": "R-3m", "property": "relaxed structure and formation energy", "method": {"name": "r²SCAN+rVV10", "program": "dft"}, "notes": ["A learned potential took the relaxation's first steps, and DFT finished it. No distortion of lower symmetry was looked for, except any that an order of spins or orbitals brings, so the crystal may be unstable against one.", "The values with spin–orbit coupling rest on a further run, with no atom moved and the spins started along c. All the others leave it out.", "The hull is built from a list of measured and predicted phases of these elements, in the same method. Most of those were relaxed by a learned potential and then loosely by DFT, which in a few left the potential's cell as it was.", "In our tests the cohesive energies of 22 transition metals missed by 0.4 eV per atom on average, and a compound carries its elements' errors in proportion.", "The states at the Fermi level are averaged over about 0.1 eV.", "A label such as Cr1 counts that element's sites, in the structure's order.", "Our list of phases has no other structure of this formula, so none was compared.", "r²SCAN+rVV10 can give a metal moments that are too large, or that the real one lacks, and can choose the wrong order."], "structure": {"cell": {"a": 7.777, "c": 19.468}, "sites": [["Mn", "3a", 0, 0, 0], ["Cr", "3b", 0, 0, 0.5], ["Cr", "9d", 0.5, 0, 0.5], ["Te", "6c", 0, 0, 0.2465], ["Te", "18h", 0.1657, 0.8343, 0.0868]], "relaxed_in": "r²SCAN+rVV10", "before_relaxation": {"source": "a calculated one from the Alexandria database", "space_group": "R-3m", "cell": {"a": 7.8, "c": 19.584}, "sites": [["Mn", "3a", 0, 0, 0], ["Cr", "3b", 0, 0, 0.5], ["Cr", "9d", 0.5, 0, 0.5], ["Te", "6c", 0, 0, 0.2453], ["Te", "18h", 0.1647, 0.8353, 0.0871]]}}, "values": {"formation_energy_eV_per_atom": -0.423, "energy_above_hull_meV_per_atom": 24, "cohesive_energy_eV_per_atom": 3.38, "band_gap_eV": 0.0, "states_at_fermi_level_per_eV_per_atom": 0.32, "unenhanced_sommerfeld_coefficient_mJ_per_K2_per_mol_of_atoms": 0.75, "density_g_per_cm3": 6.27, "volume_Å3_per_atom": 26.14, "magnetic_order": "ferromagnetic", "kind_of_order_is_decided_in_this_method": true, "net_moment_μB_per_formula_unit": 15.72, "formation_energy_with_spin_orbit_eV_per_atom": -0.424, "band_gap_with_spin_orbit_eV": 0.0, "states_at_fermi_level_with_spin_orbit_per_eV_per_atom": 0.3, "dimensions_of_bonding": 3, "is_polar": false, "nearest_neighbours_Å": {"Cr–Te": 2.72, "Mn–Te": 2.8}, "neighbours": {"Mn": "6 Te at 2.80 Å [MnTe₆ octahedron]", "Cr1": "6 Te at 2.74 Å [CrTe₆ octahedron]", "Cr2": "6 Te (4 at 2.72 and 2 at 2.73 Å) [CrTe₆ octahedron]", "Te1": "3 Cr at 2.73 Å", "Te2": "3 Cr (2 at 2.72 and 1 at 2.74 Å) and 1 Mn at 2.80 Å"}, "shortest_distances_of_other_pairs_Å": {"Cr–Cr": 3.89, "Mn–Cr": 3.95}, "lowest_mixture_of_other_formulas": [{"formula": "Cr5Te8", "space_group": "C2/m", "share_of_atoms": 0.571, "formation_energy_eV_per_atom": -0.442, "structure_is_from": "the Materials Project"}, {"formula": "MnCr2Te4", "space_group": "Fd-3m", "share_of_atoms": 0.231, "formation_energy_eV_per_atom": -0.494, "structure_is_by_analogy": true}, {"formula": "Mn2CrTe6", "space_group": "P-31m", "share_of_atoms": 0.198, "formation_energy_eV_per_atom": -0.409, "structure_is_from": "Alexandria"}], "energy_above_that_mixture_meV_per_atom": 24}, "notes_on_the_results": {"notes": ["Through its 6 Te, Mn shares edges with 6 Cr, and corners with 6 Cr. Through its 6 Te, Cr1 shares edges with 6 Cr, and corners with 6 Mn. Through its 6 Te, Cr2 shares edges with 2 Mn and 6 Cr.", "The formation energy is relative to antiferromagnetic δ-Mn (lower in r²SCAN+rVV10 than its usual form), antiferromagnetic bcc Cr and trigonal Te.", "The relaxed crystal is itself among the listed phases, one from Alexandria."], "on_the_method": {"known_error": "On compounds with a large volume per atom in our tests, it missed measured formation enthalpies by 0.06 eV per atom and volumes by 1.7% on average. Its competing phases and elements may have used any of our builds. Put on one zero, their energies agreed within 0.13 meV per atom in nine of ten, but about one magnetic run in fifty ended in another state."}}, "run_times": {"relaxation_and_ground_state": ["The learned potential PET-OMat, first guess at the structure, which DFT may not use (13 atoms): 11 s on 4 vCPUs (AMD EPYC).", "r²SCAN+rVV10 single point (13 atoms, 3×3×3 k-mesh, spin-polarised): 16 s on 4 vCPUs (AMD EPYC).", "r²SCAN+rVV10 single point, 14 runs (spin-polarised): from 9 s (13 atoms, 5×5×5 k-mesh, light settings) to 44 s (26 atoms, 196 k-points) on 16 vCPUs, summing to 3.8 min.", "r²SCAN+rVV10 relaxation, 5 runs (spin-polarised): from 17 s (13 atoms, 5×5×5 k-mesh, 4 steps) to 43 s (13 atoms, 5×5×5 k-mesh, 7 steps) on 16 vCPUs (AMD EPYC), summing to 2.5 min.", "r²SCAN+rVV10 single point with band energies (13 atoms, 320 k-points, bands at 101 k-points, spin-polarised): 40 s on 16 vCPUs (AMD EPYC).", "r²SCAN+rVV10 single point with density of states (13 atoms, 4×4×4 k-mesh, 8×8×8 k-mesh for the density of states, spin-polarised): 20 s on 16 vCPUs (AMD EPYC).", "r²SCAN+rVV10+SOC single point with density of states (13 atoms, 4×4×4 k-mesh, 8×8×8 k-mesh for the density of states): 59 s on 16 vCPUs (AMD EPYC).", "Together these used 2.3 vCPU-hours."]}}